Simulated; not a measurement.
{"formula": "Sr2CaBN3", "space_group": "P4/mmm", "property": "doping limits", "method": {"name": "r²SCAN supercells of the charged native defects, at one k-point, corrected for their size, and set against HSE06's band edges", "program": "VASP 6.6.1, with our DFT code for the band edges and the permittivity, and pydefect 0.10.1 for the correction", "known_error": "Where two crystals' limits differed by 0.75 eV or more, the one with the lower value had reached the higher measured carrier density in 26 of 26 p-type pairs, mostly against three oxides, and 36 of 47 n-type ones, and in wide gaps the limits can be too hopeful by 0.7 eV or more."}, "notes": ["A limit is the Fermi level at which the first of these native defects costs nothing, and says nothing of whether a dopant dissolves or is shallow.", "The remaining notes are on the crystal's structure and ground state.", "The gap in r²SCAN is typically 20 to 30% too narrow, by our tests."], "caution": "Some of these results are doubtful; see the notes after them.", "values": {"host_band_gap_eV": 1.7, "p_type_limit_above_valence_band_eV": 0.65, "n_type_limit_below_conduction_band_eV": -0.26, "growth_for_these_limits": "the best for each doping"}, "structure": {"cell": {"a": 3.716, "c": 8.379}, "sites": [["Sr", "2g", 0, 0, 0.2849], ["Ca", "1c", 0.5, 0.5, 0], ["B", "1d", 0.5, 0.5, 0.5], ["N", "1a", 0, 0, 0], ["N", "2h", 0.5, 0.5, 0.3392]], "relaxed_in": "r²SCAN", "starting_structure": "a calculated one, made by putting other elements into a structure from the Materials Project or the Crystallography Open Database and relaxing it with the learned potential PET-OMat"}, "ground_state": {"method": "r²SCAN", "program": "our DFT code", "energy_above_hull_meV_per_atom": 18, "magnetic_order": "none"}, "notes_on_the_results": {"notes": ["The limits are from vacancies of Sr, Ca, B and N; the vacancy of a whole BN₂ ion; interstitial Sr, Ca, B and N; the antisites N on Sr, N on Ca, N on B, Sr on N, Ca on N and B on N. Net charges are in brackets, with any spin. With its electrons paired, each is taken at its usual charges, or, if it has none, at growing charges of both signs, up to one that is too great for it, and beyond 4 only as far as its ions' full charges lead. Unpaired electrons are tried where one of those states has a level for them. A listed state needn't be the defect's stable one anywhere in the gap, and at a high charge may include carriers that the host traps beside it. No molecular ion was calculated as an interstitial. The supercell has 56 atoms, and its images lie 10.5 Å apart. There, at one mean-value k-point, away from Γ, VASP relaxed 119 defect structures with PBEsol, and then, with r²SCAN, each defect's best at each charge that it held. A relaxation stops, often at its first step in the second functional, once it is predicted to gain under 4 meV more in the first or 8 meV in the second, and that gain is counted. One that runs out of steps may have up to 50 meV left. The size correction (after Kumagai and Oba) uses a static permittivity of 24 to 124 by axis.", "Aligned by the mean electrostatic potential, HSE06's valence-band top lies 0.41 eV below r²SCAN's, and its conduction-band bottom 0.04 eV above r²SCAN's, whose gap is 1.25 eV with the supercell's settings. The chemical potentials are bounded by the crystal's competing phases, calculated in our DFT code with r²SCAN at 0 K, and by N₂ at 1000 K and 1 bar, with free energies from CODATA and the NIST-JANAF tables. Any lower form of its own formula is ignored. These energies put the crystal 18 meV per atom above its competing phases of other formulas, which is within the functional's error, so it is taken as level with them, which narrows the chemical potentials' range or fixes them.", "p-type limit: 0.65 eV, counted from the valence-band top into the gap. With the Fermi level there, the N vacancy (2+, spin 1/2) costs nothing. This is with chemical potentials, counted from the elements at 0 K, of −0.63 eV for Sr, −1.00 eV for Ca, −2.80 eV for B and −1.03 eV for N, in equilibrium with N₂ gas at 1000 K and 1 bar, solid Ca₃BN₃ from the Materials Project, solid Sr₃BN₃ (structure by analogy) and solid Sr₃B₂N₄ from OQMD.", "In that growth, with the Fermi level at the valence-band top, the formation energies, in the order in which the donors would pin it, are −1.30 eV for the N vacancy (2+, spin 1/2), −1.65 eV for the N vacancy (3+), −1.58 eV for interstitial B (3+), −0.18 eV for interstitial N (3+), 0.03 eV for the N vacancy (+), 0.64 eV for Sr on N (5+), 0.81 eV for Ca on N (4+, spin 1/2), 0.53 eV for interstitial N (2+, spin 1/2), 1.19 eV for Sr on N (4+, spin 1/2), 0.73 eV for the BN₂ vacancy (2+, spin 1/2), 0.41 eV for interstitial N (+), 1.88 eV for Ca on N (3+), 0.69 eV for the BN₂ vacancy (+), 1.47 eV for interstitial Ca (2+), 2.48 eV for Sr on N (3+), 2.39 eV for interstitial Sr (2+), 3.70 eV for Ca on N (2+, spin 1/2), 4.18 eV for Sr on N (2+, spin 1/2), 2.49 eV for N on Ca (+), 2.81 eV for N on Sr (+), 5.91 eV for Ca on N (+, spin 1) and 6.24 eV for Sr on N (+). Where a defect costs more at a greater charge, by these energies it never takes that charge with the Fermi level in the gap. For N on Ca (3+), a lower form of Sr on N (+), a lower form of Sr on N (2+, spin 1/2), a lower form of Ca on N (+, spin 1) and Ca on N (5+) there is only a rough estimate from PBEsol, by which each would pin the Fermi level later. Around the N vacancy (2+, spin 1/2), its 2 nearest Sr (at first 2.39 Å away) move about 0.1 Å inwards, and its 4 nearest Ca (at first 2.63 Å away) move about 0.25 Å outwards.", "n-type limit: −0.26 eV, counted from the conduction-band bottom into the gap, and so inside the band. Only with the Fermi level there would interstitial N (3−) cost nothing. By HSE06's edges that is too near the edge to tell whether n-type doping is hindered. This is with chemical potentials, counted from the elements at 0 K, of −0.16 eV for Sr, −0.53 eV for Ca, −2.10 eV for B and −1.73 eV for N, in equilibrium with solid Ca₃BN₃ from the Materials Project, solid Sr₃BN₃ (structure by analogy), solid Sr₃B₂N₄ from OQMD and solid Sr₂N from the Materials Project. The limit depends on how stable solid Sr₃BN₃ and solid Sr₃B₂N₄ really are, for which only a predicted structure was used.", "In that growth, with the Fermi level at the conduction-band bottom, the formation energies, in the order in which the acceptors would pin it, are 0.77 eV for interstitial N (3−), 0.93 eV for the B vacancy (3−), 0.87 eV for the Sr vacancy (2−), 1.52 eV for the Ca vacancy (2−), 1.70 eV for the B vacancy (2−, spin 1/2), 2.66 eV for the N vacancy (3−), 2.68 eV for N on Sr (3−), 3.84 eV for N on Ca (3−), 2.59 eV for the N vacancy (2−, spin 1/2), 2.94 eV for N on Ca (2−, spin 1/2), 2.96 eV for N on Sr (2−, spin 1/2), 3.07 eV for B on N (2−), 1.62 eV for interstitial N (−), 2.40 eV for the N vacancy (−, spin 1), 8.63 eV for Sr on N (3−), 8.78 eV for Ca on N (3−), 2.99 eV for the Ca vacancy (−, spin 1/2), 3.23 eV for N on Sr (−, spin 1), 3.88 eV for B on N (−, spin 1/2), 8.23 eV for Sr on N (2−, spin 1/2), 4.15 eV for N on Ca (−), 7.30 eV for Ca on N (−) and 7.44 eV for Sr on N (−). Where a defect costs more at a greater charge, by these energies it never takes that charge with the Fermi level in the gap. For a lower form of N on Ca (3−), a lower form of Sr on N (3−) and a lower form of Ca on N (3−) there is only a rough estimate from PBEsol, by which each would pin the Fermi level later. Interstitial N (3−) has 2 B at 1.49 Å.", "The BN₂ vacancy (3+), N on Sr (3+), N on Sr (2+), N on B (2+) and N on B (+) are left out, since each doesn't hold that charge here, and takes electrons from the valence band or from distant atoms. N on Sr (5−), N on Sr (4−), N on Ca (5−), N on Ca (4−) and Ca on N (2−) are left out, since each doesn't hold that charge here, and gives electrons to the conduction band or to distant atoms. Whether a defect holds a charge was tested only in PBEsol or r²SCAN, so a state that is left out might be held with the Fermi level between r²SCAN's band edge and HSE06's. One of the runs for N on Ca (2−, spin 1/2) gave no usable energy, so a cheaper form may have been missed. A hole or an electron in a wide orbital that is made of a band's own states is taken to move with that band's edge from r²SCAN to HSE06. The formation energies above include that change, which is 0.41 eV for the BN₂ vacancy (2+, spin 1/2), 0.07 eV for Sr on N (+), 0.41 eV for the Ca vacancy (−, spin 1/2) and 0.07 eV for Ca on N (3−)."]}, "run_times": {"this_property": ["Our DFT code, r²SCAN single point (7 atoms, 72 k-points): 5 s on 4 vCPUs (AMD EPYC).", "Our DFT code, HSE06 single point with band energies (7 atoms, 128 k-points, bands at 1 k-point): 24 s on 16 vCPUs (AMD EPYC).", "Our DFT code, r²SCAN single point with band energies (7 atoms, 216 k-points, bands at 4 k-points): 5 s on 4 vCPUs (AMD EPYC).", "Our DFT code, r²SCAN DFPT Γ-point phonons, permittivity and Born charges with their ground state (7 atoms, 196 k-points, further k-points of its own for the field's response): 16 s on 16 vCPUs (AMD EPYC).", "Our DFT code, r²SCAN DFPT Γ-point phonons with their ground state (7 atoms, 768 k-points): 27 s on 16 vCPUs (AMD EPYC).", "pydefect, finite-size charge corrections, 168 runs: 2 to 4 s each on 4 vCPUs, summing to 7.2 min.", "Its runs, timed or not, include those on the perfect crystal, and any on an element, but not those behind its hull of competing phases."]}}